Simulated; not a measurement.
{"formula": "VCo2Al3", "space_group": "P4/mmm", "property": "magnetocrystalline anisotropy and orbital moments", "method": {"name": "r²SCAN with spin–orbit coupling, in the projected form, by second variation, summed by tetrahedra", "program": "dft", "known_error": "On 20 ferromagnetic metals in our tests, given their measured structures and orders, it had the measured easy direction for 16 and the anisotropy constant within a factor of two for 10, but another order can reverse its sign. r²SCAN has no unique form for spins that can tilt. On 60 random magnets with small cells, in the DFT code but with smearing, older PAW data and coarser k-meshes, the spin–orbit part in its multicollinear form, which we trust less, differed from the projected form's by a median of 21%, and had the other sign for 6. In the projected form, second variation came within 10% of self-consistent runs for 56 of the 58 of those that had both."}, "notes": ["In the calculated order, spins are opposed in all of the Co–Co pairs at 2.76 Å and in all of the V–V pairs at 2.76 Å. The real crystal's pattern can be another.", "The anisotropy is for 0 K, and includes the dipolar energy. We haven't tested the orbital moments against measurements.", "The remaining notes are on the crystal's structure and ground state.", "r²SCAN can give a metal moments that are too large, or that the real one lacks, and can choose the wrong order."], "values": {"anisotropy_constant_MJ_per_m3": 0.34, "anisotropy_energy_meV_per_magnetic_atom": 0.053, "easy_axis": "c", "direction_is_clear_of_the_k_point_error": true, "orbital_moments_μB": {"spins along c": {"V": -0.017, "Co": 0.024}, "spins along a": {"V": -0.02, "Co": 0.033}}}, "structure": {"cell": {"a": 2.759, "c": 9.885}, "sites": [["V", "1a", 0, 0, 0], ["Co", "2g", 0, 0, 0.3495], ["Al", "1d", 0.5, 0.5, 0.5], ["Al", "2h", 0.5, 0.5, 0.2009]], "relaxed_in": "r²SCAN", "starting_structure": "a calculated one from the Alexandria database"}, "ground_state": {"method": "r²SCAN", "program": "dft", "energy_above_hull_meV_per_atom": null, "magnetic_order": "antiferromagnetic", "kind_of_order_is_decided_in_this_method": false}, "notes_on_the_results": {"notes": ["Spin–orbit coupling is added to the collinear state by second variation. In r²SCAN the spin moments within atomic spheres are V ±1.70, Co ±0.75 μB. The magnetic atoms are taken to be those of V and Co.", "The easy axis is c. Spins at right angles to it, along a, cost 0.053 meV per magnetic atom more, so K = 0.336 MJ/m³, to within about 0.010 from the k-points and how they are summed.", "In meV per magnetic atom, the energy along a less that along c is made of +0.043 from spin–orbit coupling in second variation with smearing, +0.001 from removing the smearing and +0.009 from the dipolar fields between the atoms (without a sample's shape). Half the change in each element's spin–orbit energy is V +0.002, Co +0.040, Al +0.000. That splits what two elements cause together equally between them, and would add up to the first part if second order were exact.", "Orbital moments are means over a site's atoms, projected on orthogonalised (Löwdin) atomic orbitals, in second variation, and positive where parallel to the atom's spin.", "The dipolar part is summed over the spin density of the run without spin–orbit coupling. It leaves out each atom's field on itself, taking an atom to be all the points that lie nearest to it. With touching spheres as the atoms, it would be +0.008 meV per magnetic atom, in place of +0.009.", "In its projected form, r²SCAN sees the spin density only along the direction that is being tested, so a tilt of the spins away from that direction has no exchange field.", "The finest k-mesh has 2,304 points. The directions' energies are summed on it by tetrahedra, which have no smearing but converge more slowly with the k-mesh. The density, the spin and orbital moments and the elements' shares have a Gaussian smearing of 0.1 eV. The PAW data and the cutoff, of 561 eV, are the defaults of the DFT code.", "The remaining notes are on the crystal's structure and ground state.", "The energy above the hull isn't given."]}, "run_times": {"this_property": ["r²SCAN single point (12 atoms, 288 k-points, spin-polarised): 18 s on 4 vCPUs (Intel Xeon).", "NumPy and SciPy, dipolar sum over the spin density: 6 s on 4 vCPUs (Intel Xeon).", "r²SCAN single point with force-theorem magnetic anisotropy, continued from the converged state (12 atoms, 288 k-points, 2,304-point k-mesh for the non-self-consistent bands, spin-polarised): 3.3 min on 4 vCPUs (Intel Xeon).", "Together these used 15 vCPU-minutes."]}}